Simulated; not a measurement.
{"formula": "Ga2GeSe6", "space_group": "C2/c", "property": "relaxed structure and formation energy", "method": {"name": "r²SCAN+rVV10", "program": "dft", "known_error": "On crystals of molecules or chains in our tests, it missed measured formation enthalpies by 0.07 eV per atom and volumes by 3% on average. Its competing phases and elements may have used any of our builds. Put on one zero, their energies agreed within 0.13 meV per atom in nine of ten, but about one magnetic run in fifty ended in another state."}, "notes": ["The hull is built from a list of measured and predicted phases of these elements, in the same method. Most of those were relaxed by a learned potential and then loosely by DFT, which in a few left the potential's cell as it was.", "A label such as Se1 counts that element's sites, in the structure's order.", "The formation energy is relative to α-Ga, diamond Ge and trigonal Se.", "Our list of phases has no other structure of this formula, so none was compared.", "The gap in r²SCAN+rVV10 is typically 20 to 30% too narrow, by our tests."], "caution": "Some of these results are doubtful; see the notes after them.", "structure": {"cell": {"a": 11.463, "b": 16.368, "c": 5.704, "beta": 108.71}, "sites": [["Ga", "8f", 0.2159, 0.1537, 0.4686], ["Ge", "4e", 0, 0.3415, 0.25], ["Se", "8f", 0.0753, 0.0806, 0.1472], ["Se", "8f", 0.117, 0.2673, 0.6209], ["Se", "8f", 0.1577, 0.4162, 0.1695]], "relaxed_in": "r²SCAN+rVV10", "before_relaxation": {"source": "a calculated one from the Alexandria database", "space_group": "C2/c", "cell": {"a": 11.437, "b": 15.849, "c": 7.162, "beta": 109.71}, "sites": [["Ga", "8f", 0.2164, 0.1495, 0.4714], ["Ge", "4e", 0, 0.3458, 0.25], ["Se", "8f", 0.087, 0.0705, 0.194], ["Se", "8f", 0.1001, 0.2684, 0.5619], ["Se", "8f", 0.1724, 0.4204, 0.2184]]}}, "values": {"formation_energy_eV_per_atom": -0.403, "energy_above_hull_meV_per_atom": 84, "cohesive_energy_eV_per_atom": 3.33, "band_gap_eV": 1.71, "gap_is_direct": false, "least_direct_gap_eV": 1.77, "density_g_per_cm3": 4.49, "volume_Å3_per_atom": 28.16, "magnetic_order": "none", "dimensions_of_bonding": 1, "is_polar": false, "nearest_neighbours_Å": {"Ga–Se": 2.34, "Ge–Se": 2.35}, "neighbours": {"Ga": "4 Se at 2.34 to 2.50 Å [GaSe₄ tetrahedron, angles 98 to 120°]", "Ge": "4 Se (2 at 2.35 and 2 at 2.43 Å) [GeSe₄ tetrahedron, angles 101 to 120°]", "Se1": "1 Ga at 2.34 Å and 1 Se at 2.38 Å (Ga–Se–Se 92°)", "Se2": "1 Ge at 2.43 Å and 2 Ga at 2.48 and 2.50 Å", "Se3": "1 Ge at 2.35 Å and 1 Ga at 2.40 Å (Ge–Se–Ga 83°)"}, "shortest_distances_of_other_pairs_Å": {"Ga–Ge": 3.14, "Ga–Ga": 3.24}, "lowest_mixture_of_other_formulas": [{"formula": "Ga2Se3", "space_group": "Cc", "share_of_atoms": 0.556, "formation_energy_eV_per_atom": -0.694, "structure_is_from": "the Materials Project"}, {"formula": "GeSe2", "space_group": "I-42d", "share_of_atoms": 0.333, "formation_energy_eV_per_atom": -0.301, "structure_is_from": "the Materials Project"}, {"formula": "Se", "share_of_atoms": 0.111}], "energy_above_that_mixture_meV_per_atom": 84}, "notes_on_the_results": {"notes": ["DFT reaches this structure both by itself and after a learned potential has taken the relaxation's first steps. No distortion of lower symmetry was looked for, except any that an order of spins or orbitals brings, so the crystal may be unstable against one.", "The crystal's relaxation moved far from the starting structure.", "Through its 4 Se, Ga shares edges with 1 Ga and 1 Ge, and a corner with 1 Ge. Through its 4 Se, Ge shares edges with 2 Ga, and corners with 2 Ga.", "The strongest bonds, judged by their lengths, form chains, and the shortest contact between those is Se–Se at 3.30 Å.", "No moments survive from a start with parallel spins.", "The band gap is indirect, from a point near k = (0.17, 0, −0.15) to the zone-boundary point k = (0.5, 0.5, −0.5). The least direct gap lies at a point near k = (0.38, 0, −0.14). Here k is in the reciprocal axes of the conventional cell."]}, "run_times": {"relaxation_and_ground_state": ["The learned potential PET-MAD, first guess at the structure, which DFT may not use (18 atoms): 16 s on 4 vCPUs (AMD EPYC).", "r²SCAN+rVV10 single point, 2 runs (18 atoms, 24 k-points, spin-polarised): 13 s each on 16 vCPUs (AMD EPYC).", "r²SCAN+rVV10 relaxation, 5 runs (18 atoms): from 9 s (24 k-points, 2 steps) to 28 s (24 k-points, 11 steps) on 16 vCPUs (AMD EPYC), summing to 85 s.", "r²SCAN+rVV10 single point with band energies, 3 runs (18 atoms, 24 k-points): from 9 s (bands at 11 k-points) to 23 s (bands at 71 k-points) on 16 vCPUs (AMD EPYC), summing to 50 s.", "Together these used 44 vCPU-minutes."]}}